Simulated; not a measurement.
{"formula": "Nb2O5", "space_group": "C2/c", "property": "point defect", "of": {"defect": "Sn on Nb's site"}, "method": {"name": "HSE06 supercell at one k-point, with the atoms relaxed from where r²SCAN left them after a search in PBEsol, and corrected for its size, with r²SCAN's changes of energy in a larger supercell of 168 atoms", "program": "VASP 6.6.1, with our DFT code for the band gap and the permittivities, and pydefect 0.10.1 for the correction", "known_error": "Only two deep acceptors' levels were checked, which were 0.06 and 0.13 eV deeper than measured; it binds localised holes less deeply than our study in r²SCAN, by up to 2 eV in the widest gaps; those tests had no larger supercell and no relaxation in the hybrid. This method failed a later check on impurities of many sorts, though it would have passed without the cases in Ge. It missed 11 of 52 measured levels, and we allowed at most a fifth. With each missed one put at a band edge, it was off by 17% of the gap on average, and a guess of mid-gap by 24%. That leaves out 54 more, which it hadn't settled or hadn't been run for. Of the 33 in hosts other than Ge it missed 2, and was off by 9%, against that guess's 24%."}, "notes": ["Charges from +1 to −1 were calculated, in a supercell of 70 atoms whose images lie 9.7 Å apart. There, at one mean-value k-point, away from Γ, VASP relaxed 28 defect structures with PBEsol, and then, with r²SCAN, the best at each charge that the defect held. A relaxation stops, often at its first step in the second functional, once it is predicted to gain under 4 meV more in the first or 8 meV in the second, and that gain is counted. One that runs out of steps may have up to 50 meV left. The size correction (after Kumagai and Oba) uses a static permittivity of 17 to 58 by axis.", "This Sn has no valence electron left to give once the defect's charge is −1, so at +1 the further holes are on the host's atoms. Only the nearest neighbours are listed, so longer bonds may be left out.", "The remaining notes are on the crystal's structure and ground state.", "In a wide-gap oxide of Ti, V, Nb, Ta, Mo or W, the gap in r²SCAN is typically 0 to 15% below the measured edge of absorption, by our tests."], "caution": "Some of these results are doubtful; see the notes after them.", "values": {"host_band_gap_eV": 4.1, "stable_charges": [1, 0, -1], "transition_levels": [{"charges": "+1/0", "above_valence_band_eV": 0.62, "below_conduction_band_eV": 3.48}, {"charges": "0/-1", "above_valence_band_eV": 1.07, "below_conduction_band_eV": 3.02}], "capture_of_a_carrier": {"charge_before": 0, "captures": "electron", "zero_phonon_line_eV": 3.02, "relaxation_energy_eV": 1.54, "mean_phonon_energy_meV": 50, "huang_rhys_factor": 31.0, "classical_barrier_to_nonradiative_capture_eV": 0.36, "emission_peak_if_radiative_eV": 1.49, "emission_width_at_300_K_eV": 0.75}}, "structure": {"cell": {"a": 12.795, "b": 4.893, "c": 5.579, "beta": 104.56}, "sites": [["Nb", "8f", 0.1403, 0.2423, 0.251], ["O", "4e", 0, 0.1058, 0.25], ["O", "8f", 0.1099, 0.4453, 0.9733], ["O", "8f", 0.2055, 0.07, 0.6281]], "relaxed_in": "r²SCAN", "starting_structure": "a measured one from the Crystallography Open Database"}, "ground_state": {"method": "r²SCAN", "program": "our DFT code", "energy_above_hull_meV_per_atom": 0, "magnetic_order": "none"}, "notes_on_the_results": {"notes": ["VASP then relaxed the perfect cell and three of the defect's structures in HSE06, on the same lattice. The perfect cell's atoms moved by up to 0.05 Å, which gained 0.19 eV, and the defect's structures were given the same moves beforehand. The valence-band top is the perfect cell's highest level, moved by r²SCAN's step from its k-point to the true top. The gap of 4.10 eV is HSE06's by our DFT code on r²SCAN's structure, plus the 0.03 eV by which relaxing widened it at the cell's k-point.", "With r²SCAN, VASP also relaxed the states that are stable or nearly so in a larger supercell, of 168 atoms whose images lie 12.8 Å apart, and corrected them likewise. That changed their energies by +0.07 eV at +1, +0.01 eV at 0 and +0.03 eV at −1. HSE06 wasn't run in that cell, and its energies at those charges are given the same changes.", "As the Fermi level rises through the gap, the defect's charge goes from +1 to 0, then −1. (+1/0) lies 0.62 eV above the valence-band top and 3.48 eV below the conduction-band bottom. (0/−1) lies 1.07 eV above the valence-band top and 3.02 eV below the conduction-band bottom.", "Counting from the valence-band top, the study from r²SCAN's energies, in HSE06's gap of 4.07 eV on r²SCAN's structure, has (+1/0) unsettled at 0.44 eV; (0/−1) at 1.00 eV. That study's energy at a charge of 0 isn't plain r²SCAN's, whose self-interaction tends to spread a carrier. The trapped hole's energy is taken from its orbital, as calculated in the same structure without that carrier.", "At a charge of −1, it has 6 O at 1.97 to 2.12 Å, where Nb had 6 O at 1.78 to 2.22 Å. At a charge of 0, with one unpaired electron and 80% of the atoms' spin on one O, it has 6 O at 2.00 to 2.08 Å, where Nb had 6 O at 1.78 to 2.22 Å. At a charge of +1, it has 6 O at 1.94 to 2.21 Å, where Nb had 6 O at 1.78 to 2.22 Å, and one O atom has moved 0.7 Å off its site, and two O have formed a bond of 1.49 Å.", "The defect's own relaxation in HSE06 gained 0.04 eV at +1, 0.04 eV at 0 and 0.01 eV at −1. With self-interaction taken out, the study in r²SCAN traps a hole 1.00 eV from the valence-band top, at a charge of 0. Methods can differ by half an eV or more on such a carrier, even on one structure.", "At a charge of 0 the defect can capture an electron from the conduction-band bottom, which frees 3.02 eV. The atoms then move, by 3.0 amu^½ Å in mass-weighted distance, and give 1.54 eV to phonons, so the emission peaks at 1.49 eV. Of that relaxation, 0.32 eV is the correction for the cell's size, mostly for the ions' polarisation beyond it. The motion and its forces are only those within the cell. By the forces that set off that motion, the phonons' mean energy is 50 meV, and so the Huang–Rhys factor is 31. That makes the band 0.65 eV wide at half its height in the cold, and 0.75 eV at 300 K. The two states' parabolas cross 0.36 eV up, which is the classical barrier to capture without light. Any error in HSE06's gap passes into these energies. Stiff modes rule the phonons' mean energy, so the Huang–Rhys factor is a lower bound. In our one test, HSE06 put the emission of C in GaN 0.6 eV too low.", "In the study in r²SCAN, the last hole at a charge of +1 is bound hardly more deeply, if at all, than one that traps itself in the perfect crystal, which gains 0.43 eV with its self-interaction avoided. So it may belong or pass to the host, and that charge may not be stable. In such a compound of Nb, HSE06's gap may be too wide as well as too narrow, and the levels' depths err with it.", "The functionals r²SCAN, HSE06 and DD-RSH-CAM agree that this defect can turn positive (a donor level) or negative (an acceptor level), and that it is stable at a charge of +1, 0 and −1. A level counts here however deep it is, and needn't dope the crystal. Of the levels that can be compared, (0/−1) differs most: r²SCAN, HSE06 and DD-RSH-CAM put it 25%, 26% and 40% of the way up their gaps, and differ by 15% of the gap. Levels that aren't settled in r²SCAN are left out of this comparison, and the functionals may differ more on those. These results aren't independent: each hybrid starts from r²SCAN's structures and spins and tries no other charge, and r²SCAN takes HSE06's band edges."]}, "run_times": {"this_property": ["Our DFT code, r²SCAN single point (14 atoms, 60 k-points): 4 s on 4 vCPUs (AMD EPYC).", "Our DFT code, HSE06 single point with band energies (14 atoms, 36 k-points, bands at 7 k-points): 54 s on 16 vCPUs (AMD EPYC).", "Our DFT code, r²SCAN single point with band energies (14 atoms, 120 k-points, bands at 4 k-points): 5 s on 4 vCPUs (AMD EPYC).", "Our DFT code, r²SCAN DFPT Γ-point phonons, permittivity and Born charges with their ground state (14 atoms, 60 k-points, further k-points of its own for the field's response): 16 s on 16 vCPUs (AMD EPYC).", "pydefect, finite-size charge corrections, 42 runs: 2 to 4 s each on 4 vCPUs (AMD EPYC), summing to 1.9 min.", "Its runs, timed or not, include those on the perfect crystal, and the semilocal search for the defect's structures."]}}